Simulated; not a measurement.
{"formula": "Li5URh6", "space_group": "Cmmm", "property": "optical response and colour of a metal", "method": {"name": "r²SCAN", "program": "dft", "known_error": "In our tests on 21 metals, its reflectance near 633 nm missed the measured one by 4 percentage points in the median, but by 19 to 28 in copper, TiN and AuAl₂, and in an earlier test by 38 in VN."}, "notes": ["The spectrum is that of independent particles, without local fields or spin–orbit coupling. The free electrons' damping isn't calculated, but taken as 0.1 eV. The transitions between bands are smeared by 0.1 eV, and their lifetimes, which would smooth peaks and dips, are left out.", "A reflectance is a flat surface's at normal incidence, and the colour is that of its mirror reflection in daylight. They and ε are means over polarisations. The film is free-standing and has that mean ε, and the sunlight is AM1.5G. The sphere is far smaller than the wavelength, and a value for a range is a mean over photon energy.", "The lowest plasmon is taken as the first energy at which ε₁ rises through zero with an ε₂ under 2, or under 5 if that zero is sharp. The strongest peak of energy loss can lie far higher. Over 8 eV ε₁ often grazes zero, so the plasmon can be many eV wide, and another zero could have counted. Its energy hasn't been tested against measurement.", "The remaining notes are on the crystal's structure and ground state.", "DFT can miss strong correlation in the 5f bands of uranium, so the real states at the Fermi level may be quite different."], "structure": {"cell": {"a": 4.293, "b": 12.426, "c": 5.995}, "sites": [["Li", "2a", 0, 0, 0], ["Li", "4i", 0, 0.3308, 0], ["Li", "4j", 0, 0.3258, 0.5], ["U", "2d", 0, 0, 0.5], ["Rh", "4l", 0, 0.5, 0.2408], ["Rh", "8n", 0, 0.1631, 0.2505]], "relaxed_in": "r²SCAN", "starting_structure": "a calculated one from the Alexandria database"}, "values": {"unscreened_plasma_energy_of_free_electrons_eV": 4.84, "least_unscreened_plasma_energy_over_polarisations_eV": 4.77, "polarisation_of_plasmon_and_onset": "none, as they are those of the mean ε", "lowest_plasmon_eV": 10.5, "interband_onset_eV": null, "reflectance_percent": {"450 nm": 55, "550 nm": 58, "633 nm": 60, "650 nm": 60}, "permittivity_at_633_nm": {"ε1": -3.2, "ε2": 25}, "interband_ε2": {"0.5 eV": 71, "0.75 eV": 51, "1 eV": 36, "1.25 eV": 31, "1.5 eV": 26, "2 eV": 24, "3 eV": 17, "5 eV": 7.2}, "plasmonic_quality_−ε1/ε2_at_633_nm": 0.13, "colour_CIELAB": {"L*": 81, "a*": 1, "b*": 2, "C*": 3}, "sunlight_absorbed_by_an_opaque_piece_percent": 37, "daylight_through_a_10_nm_film_percent": 20, "width_of_hyperbolic_range_eV": 0.0, "absorption_of_a_small_sphere_in_water_um2_per_um3": {"400 to 700 nm": 13, "700 to 1350 nm": 4.6}, "mean_interband_ε2_from_800_to_2500_nm": 41}, "ground_state": {"method": "r²SCAN", "program": "dft", "energy_above_hull_meV_per_atom": 14, "magnetic_order": "none"}, "notes_on_the_results": {"notes": ["The free electrons' plasma energy is 4.84 eV (4.8 along a, 4.8 along b and 4.9 along c). With the transitions between bands, the lowest plasmon lies at 10.50 eV, where the mean ε₁ rises through zero and ε₂, with the free electrons' part, is 1.7.", "The mean ε₂ of the transitions between bands is already over 1 at 0.3 eV, the lowest energy that is looked at, so no onset is given. A clear window, in which it stays under 1 just above the plasmon, is looked for only where the plasmon lies under 5 eV.", "At 633 nm, by axis, ε is −6.7 + 22i along a, 0.23 + 29i along b and −3.3 + 23i along c. Depending on the polarisation, it reflects 61% along a, 60% along b and 59% along c, a contrast of 3 points by the unrounded values.", "The absorption of a small sphere of it in water has no strong, clear peak between 0.5 and 5 eV, but rises to 72 μm² per μm³ by 5 eV. The sphere's plasmon needs ε₁ near −3.5 and a small ε₂.", "From 1.23 eV to 1.97 eV, ε₁ is negative for one polarisation and positive for another. But to count as hyperbolic it has to be larger in size than ε₂ in both, and no such range is 0.05 eV wide. Within that stretch it comes nearest at 1.56 eV, where ε is −11 + 26i along a, 6.4 + 29i along b and −5.8 + 25i along c.", "Correlation, which makes the electrons of a narrow f band heavier, is left out, so the real plasma energies are probably lower. r²SCAN misplaces the f levels of uranium, so the transitions from or to them are unreliable."]}, "run_times": {"this_property": ["r²SCAN single point with independent-particle optics (12 atoms, 420 k-points, 210-point k-mesh for the optics, 160 bands, k·p interpolation between the k-points): 75 s on 4 vCPUs (AMD EPYC)."]}}